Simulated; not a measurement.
{"formula": "AgAs2O6", "space_group": "C2/m", "property": "magnetic ordering temperature, exchange couplings and magnons", "method": {"name": "r²SCAN fit to collinear orders' energies, with a classical Monte Carlo", "program": "The DFT code and UppASD 6.0.2", "known_error": "Our tests had too few crystals with such spins to give its error."}, "notes": ["These values belong to the calculated collinear order, which may well not be the real one, and another order would have others.", "The couplings are from the energies of collinear orders, with the relaxed crystal held. 16 runs were made, in cells of up to 36 atoms. The k-meshes have 48 to 96 points.", "The Curie–Weiss temperature is much rougher than an ordering temperature, and can have the wrong sign where couplings compete.", "A coupling's neighbours are the number of such pairs that an atom of its first site has, on average.", "With the same couplings, quantum spins S would have mean-field and Curie–Weiss temperatures (S + 1)/S times as large as these classical ones.", "The remaining notes are on the crystal's structure and ground state.", "r²SCAN can choose the wrong magnetic order, or give one to a crystal that really has none."], "caution": "Some of these results are doubtful; see the notes after them.", "structure": {"cell": {"a": 4.834, "b": 8.463, "c": 4.86, "beta": 95.47}, "sites": [["Ag", "2a", 0, 0, 0], ["As", "4h", 0, 0.3299, 0.5], ["O", "4i", 0.3567, 0, 0.2917], ["O", "8j", 0.2088, 0.1877, 0.7113]], "relaxed_in": "r²SCAN", "starting_structure": "a calculated one, made by putting other elements into a structure from the Materials Project or the Crystallography Open Database and relaxing it with the learned potential PET-OMat"}, "values": {"neel_temperature_K": null, "mean_field_temperature_K": null, "curie_weiss_temperature_K": -223, "model_keeps_the_order": null, "magnon_bandwidth_meV": null, "mean_spins_with_what_they_induce_μB": {"Ag": 1.0}, "chief_couplings": [{"pair": "Ag–Ag", "distance_Å": 6.52, "neighbours": 2, "spins": "opposed", "J_meV": -27.9}, {"pair": "Ag–Ag", "distance_Å": 7.04, "neighbours": 4, "spins": "parallel", "J_meV": -0.5}]}, "ground_state": {"method": "r²SCAN", "program": "dft", "energy_above_hull_meV_per_atom": 7, "magnetic_order": "antiferromagnetic", "kind_of_order_is_decided_in_this_method": false}, "notes_on_the_results": {"notes": ["They are fitted to E = −Σ J e·e over pairs of unit vectors, so a positive J favours parallel spins. There are 7 couplings, out to 8.5 Å, which take in those of longer bonds. Of the couplings, 5 are too small to tell from none, and taken as none. The fit has no separate term for 2 bonds within that reach. The fit misses the energies by 1.1 meV per spin, where those energies span 58 meV per spin. So large a misfit could hide weak couplings that matter, so the results are rough. Divalent silver is like divalent copper, for which KCuF₃ came out over four times too warm, and it has hardly been tested here.", "All of one atom's couplings add up to: Ag +53.7 meV. In such a sum each counts as positive where it favours this order. In the model, parallel spins lie 56 meV per spin above this order, with the structure held.", "Cooled in UppASD, the model ends in another collinear order, 2.0 meV per spin below this order. That gain is 7.1% of the cooled state's energy. In that state the Ag–Ag pairs at 7.04 Å that are parallel in this order have a mean cosine of −1.00. The gain is under twice what the fit misses its own energies by, so it doesn't show which state is really lower.", "In a classical Monte Carlo (UppASD) the cooled state orders at 59 K, against 223 K in mean field. Since that state isn't the collinear order that was calculated, neither of its temperatures is given as a value. In one direction the order has next to no stiffness, so the Monte Carlo's figure depends much on the shape of the sample that was simulated, and isn't given as a value.", "The remaining notes are on the crystal's structure and ground state.", "The crystal's relaxation began in space group P-31m with 9 atoms in the primitive cell, and didn't keep that symmetry.", "The crystal lies 7 meV per atom above another structure of this formula, one from our own calculations in space group C2/c.", "The magnetic order is undecided, since the states that were compared may fill their orbitals differently.", "Against the structure on which the magnetic orders were first compared, the lowest one's relaxation strains the crystal by up to 5.0% and shifts atoms by up to 0.10 Å.", "Without a U, the gap in r²SCAN of a compound with moments on an open d shell can be several times too narrow."]}, "run_times": {"this_property": ["r²SCAN single point, 16 runs (spin-polarised): from 9 s (18 atoms, 96 k-points) to 22 s (36 atoms, 48 k-points) on 16 vCPUs (AMD EPYC), summing to 3.9 min.", "UppASD, classical Heisenberg Monte Carlo temperature scan with the model's ground state (2 spins and 6 couplings per cell, supercells of some thousands of spins): 20 s on 16 vCPUs (Intel Xeon).", "Together these used 68 vCPU-minutes."]}}